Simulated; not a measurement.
{"formula": "C13H16S5", "space_group": "P2_1", "property": "orbital make-up of the electronic states", "method": {"name": "r²SCAN+rVV10, with Löwdin's projections of the states", "program": "our DFT code", "known_error": "In our tests on 61 crystals, our DFT code and VASP agreed within 0.05 eV on a centre and 1 point on a share nine times in ten, but another choice of orbitals often changes a share by 10 to 60% of itself, and typically moves a centre by 0.1 eV, or by 0.3 for an early metal's d and 0.7 for a metal's p."}, "notes": ["Our DFT code projects the states on free atoms' orbitals, made orthogonal by Löwdin's method, and our own script averages over energy, so counts and shares are approximate.", "A shell's centre is the mean energy of the middle 80% of its filled states, over all its element's atoms, and its marks are the means around their 10% and 90% points. Its count includes its share of the bonds, so a formally empty shell has one too.", "Energies are from the valence-band top, and states are counted down to −12 eV, or −17 for C 2p and S 3p. A shell may have gaps between its marks, so its centre is a mean and needn't be a level. Weight in a distant band can pull a mark far out, and the centre too.", "The shares of the highest filled and the lowest empty state are means over any states that are degenerate with them. Those within 0.3 eV can differ, since a flatter band nearby can outweigh that state.", "The rest of the states lies in shells that aren't named, such as most elements' outer s, or in no orbital, as between the atoms.", "The remaining notes are on the crystal's structure and ground state.", "In a crystal of molecules, the gap in r²SCAN+rVV10 was typically 35 to 45% narrower than by G₀W₀ in our tests."], "values": {"filled_shells": {"C 2p": {"electrons_per_atom": 3.1, "centre_eV": null, "lower_mark_eV": null, "upper_mark_eV": -2.3}, "H 1s": {"electrons_per_atom": 0.7, "centre_eV": -5.27, "lower_mark_eV": -9.6, "upper_mark_eV": -2.6}, "S 3p": {"electrons_per_atom": 4.0, "centre_eV": -3.41, "lower_mark_eV": -8.4, "upper_mark_eV": -0.5}}, "shares_within_0.3_eV_of_the_valence_band_top_percent": {"S 3p": 69, "C 2p": 27, "H 1s": 1, "the rest": 3}, "shares_within_0.3_eV_of_the_conduction_band_bottom_percent": {"S 3p": 48, "C 2p": 42, "H 1s": 1, "the rest": 9}, "shares_of_the_highest_filled_state_percent": {"S 3p": 71, "C 2p": 26, "H 1s": 1, "the rest": 3}, "shares_of_the_lowest_empty_state_percent": {"S 3p": 48, "C 2p": 42, "H 1s": 1, "the rest": 9}}, "structure": {"cell": {"a": 7.112, "b": 9.367, "c": 11.226, "beta": 106.26}, "sites": [["C", "2a", 0.0601, 0, 0.2399], ["C", "2a", 0.0736, 0.0147, 0.3779], ["C", "2a", 0.0961, 0.3925, 0.825], ["C", "2a", 0.1567, 0.2698, 0.1535], ["C", "2a", 0.1603, 0.8905, 0.5864], ["C", "2a", 0.2018, 0.8942, 0.4601], ["C", "2a", 0.2052, 0.7402, 0.4177], ["C", "2a", 0.2385, 0.1205, 0.4418], ["C", "2a", 0.2623, 0.9594, 0.2233], ["C", "2a", 0.307, 0.2126, 0.1161], ["C", "2a", 0.3786, 0.9918, 0.4596], ["C", "2a", 0.395, 0.482, 0.1538], ["C", "2a", 0.4393, 0.9759, 0.3398], ["H", "2a", 0.0121, 0.8507, 0.5763], ["H", "2a", 0.0727, 0.5314, 0.6105], ["H", "2a", 0.0648, 0.6873, 0.4085], ["H", "2a", 0.0721, 0.2899, 0.7773], ["H", "2a", 0.0915, 0.3762, 0.9204], ["H", "2a", 0.1749, 0.9939, 0.6326], ["H", "2a", 0.2222, 0.1625, 0.5287], ["H", "2a", 0.2428, 0.4298, 0.8271], ["H", "2a", 0.2439, 0.7264, 0.3312], ["H", "2a", 0.2517, 0.8466, 0.1971], ["H", "2a", 0.2611, 0.8171, 0.6484], ["H", "2a", 0.2672, 0.2089, 0.386], ["H", "2a", 0.3151, 0.6823, 0.489], ["H", "2a", 0.466, 0.3828, 0.6565], ["H", "2a", 0.5057, 0.9885, 0.5415], ["H", "2a", 0.4748, 0.5701, 0.67], ["S", "2a", 0.0446, 0.6718, 0.8384], ["S", "2a", 0.1767, 0.4509, 0.1897], ["S", "2a", 0.3146, 0.032, 0.0838], ["S", "2a", 0.4925, 0.3292, 0.109], ["S", "2a", 0.4977, 0.1402, 0.837]], "relaxed_in": "r²SCAN+rVV10", "starting_structure": "a measured one from the Crystallography Open Database"}, "ground_state": {"method": "r²SCAN+rVV10", "program": "our DFT code", "energy_above_hull_meV_per_atom": 154, "magnetic_order": "none"}, "notes_on_the_results": {"notes": ["Part of C 2p lies far down, among the s bands, which pull its lower mark down to −12.1 eV, and can pull its centre too, which comes out at −5.65 eV, so neither is given as a value."]}, "run_times": {"this_property": ["Our DFT code, r²SCAN+rVV10 single point with density of states (68 atoms, 36 k-points, 288-point k-mesh for the density of states): 3.2 min on 16 vCPUs (AMD EPYC)."]}}